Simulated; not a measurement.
{"title": "SF₄ breaking the Si–O back bond of (*O)₃SiF, on amorphous SiO₂ with 4.1 OH per nm², at site 1", "sort": "cleavage of a back bond", "process": "chemical etching, by neutral molecules or atoms in a vacuum, with no ions, light or solvent", "equation": "(*O)₃SiF + SF₄(g) → (*O)₂SiF₂ + *OSF₃", "notation": "A star marks an atom that is bound to the rest of the solid, a dot a dangling bond, and (g) one molecule or atom in the gas.", "surface": "amorphous SiO₂ with 4.1 OH per nm². On the reacting Si atom, F took the place of OH. The values are those of this slab's site 1 alone, and a glass's other sites can differ widely, even with the same formula.", "molecules": ["SF₄, sulfur tetrafluoride"], "series": [{"series": "A molecule breaks one of a surface atom's bonds (the proton's relay: none; the surface: amorphous SiO₂ with 4.1 OH per nm²; the site: 1; the bond: to *O (a back bond); the atom's end groups: F; the atom's bonds to the solid: 3)", "what_changes": "the etchant", "here": "SF₄"}, {"series": "A molecule breaks one of a surface atom's bonds (the etchant: SF₄; the proton's relay: none; the atom's end groups: F; the atom's bonds to the solid: 3; the kind of bond: one to the solid)", "what_changes": "the surface and its site", "here": "amorphous SiO₂ with 4.1 OH per nm²; site 1; (*O)₃SiF; bond to *O (a back bond)"}, {"series": "A molecule breaks one of a surface atom's bonds (the etchant: SF₄; the proton's relay: none; the surface: amorphous SiO₂ with 4.1 OH per nm²; the site: 1; the atom's end groups at first: F; the kind of bond: one to the solid; the earlier steps' gas: HF)", "what_changes": "the number of earlier steps on that atom", "here": "0, (*O)₃SiF, bond to *O (a back bond)"}], "method": {"slab": "The slab was cut from a glass that the learned potential PET-MAD-S 1.6 quenched from the melt, and that r²SCAN+rVV10 relaxed to zero stress. Its lower part is held, and the cut bonds there are capped with H or OH. That potential chose which silanols to condense, and annealed the top, and r²SCAN+rVV10 then chose among several forms. For this record DFT relaxed all but the 34 held atoms of the slab's 100 (Si₂₉H₁₁O₅₉F), in a periodic cell of 12.05 by 12.04 Å at 91° (1.45 nm²) that is 25 Å high. The cell's sides and the held atoms' places were set beforehand, with our DFT code, another plane-wave PAW code.", "dft": "Plane-wave PAW DFT in VASP 6.6.1, with a cutoff of 500 eV, the Γ point alone, Gaussian smearing of 0.01 eV and a dipole correction. Each gas is one molecule in a box, at the same cutoff. The PAW datasets are VASP's F_GW_new, H_GW, O_GW_new, S_h and Si, whose projectors are applied in real space on slabs. Structures were converged on r²SCAN+rVV10's own forces, to 0.03 eV/Å unless a doubt says otherwise, by our optimiser, in which a learned potential only chooses the next point. Each energy is then a single point from a fresh start, with its total moment held at a whole number. Where a closed shell on a slab had orbitals that polarise easily, or a narrow gap, a start with opposed moments was tried too, and a triplet if that won, if the gap was narrow or, in r²SCAN+rVV10, if one atom had filled and empty levels close together. A molecule with a small gap was tried at other total moments. Other methods began from r²SCAN+rVV10's moments, and on a slab kept an open shell's total. The lowest state is given, and that search can miss a lower one. The values in HSE06-D3(BJ), rev-vdW-DF2 and RPBE are such single points on r²SCAN+rVV10's structures, and not those methods' own minima or saddles. RPBE has no dispersion term, so can put a state that dispersion binds, as it does a large adsorbed molecule, far too high. Short launches in RPBE start each run, seed its spins, and print the charges of r²SCAN+rVV10's orbitals, which they then hold still. Their energies and forces, of which VASP can warn, aren't used. HSE06's exact exchange is on VASP's coarser grid (PRECFOCK = Fast), which by an estimate puts about 1% of such cases off by 0.02 to 0.05 eV, or over 10% of a small value.", "search": "Paths were searched with the potential PET-MAD (PET-MAD-S 1.6, learned from r²SCAN without spin), with D3(BJ) added. From 6 choices of reacting atoms it relaxed 179 poses with the bonds half made, tried to climb from 27 of them to saddles, and drove the bonds from 16 other starts, and found 30 paths, repeats included. 5 of the lowest paths were then tried in DFT. The record gives one that runs downhill from the gas if there is one, and otherwise the lowest, preferring those without side reactions. Each saddle has a negative curvature in DFT, and was followed down on both sides. A lower path, or another reaction altogether, may exist. Any barrier between the gas and the path's start wasn't searched for in DFT. Beside those counts, a second search from 40 new starts, with another learned potential, offered DFT two further paths. The lowest product was also sought by a second search, from new starts.", "clusters": "A value “on a cluster” is the slab's in HSE06-D3(BJ), plus the named method's less HSE06-D3(BJ)'s on H5F5O3SSi2, which is cut from each structure around the reacting atoms, with H on its 5 cut bonds. A gas is its own cluster. Those runs are PySCF's, all-electron and scalar-relativistic (X2C), with density fitting and no counterpoise correction. The functionals are in x2c-TZVPPall with added diffuse functions, and the VV10 and rVV10 terms are evaluated on densities that were converged without them. CCSD(T) is on restricted Hartree–Fock orbitals in x2c-TZVPPall, with a frozen core, and without the empty natural orbitals that MP2 and HSE06 hardly fill. MP2 adds those orbitals and the step to x2c-QZVPPall with diffuse functions, without extrapolating. Whatever the cluster leaves out, such as most of a molecule's binding by dispersion, stays the hybrid's. As a test of the cut, the change from r²SCAN+rVV10 to HSE06-D3(BJ) in the barrier differs by 0.02 eV between cluster and slab, or 2% of that value. In six steps of deposition, ωB97M-V's values on a cluster lay a mean 0.07 eV (6%) from its values on the whole slab in our DFT code, mostly binding more, and 0.19 eV (25%) for one adsorption.", "zero_point_terms": "They are harmonic, from the vibrations of 11 atoms at and around the reacting bonds, with all the others held. DFT's are from central differences of 0.03 Å, which soften the turning of an X–H, so that a free H₂'s or HF's reads up to about 200i cm⁻¹. "}, "known_errors": ["Where 17 saddles from the same search were set against experiments, mostly for small molecules on silicon and metals, r²SCAN+rVV10's energy from the gas was off by 0.38 eV on average (70% of their mean size), and too low in 16. Against seven measured activation energies of eliminations from silanes, halodisilanes and germanes in the gas, r²SCAN+rVV10 with zero-point terms was off by 0.18 eV on average (8%), and missed our mark on the changes between like reactions (0.28 eV off, or about 100% of their mean size). On those molecules ωB97M-V (7%) and CCSD(T) (5%) met our marks. The highest step of one atom's removal didn't predict the measured activation energies of eight whole etches of Si and SiO₂, and missed our mark. Three of those, all by halogens or their atoms, had a stage for which no path to a stable product was found, and the other five were off by 0.8 eV on average (about 80%). These checks, and any counts of repeated searches, are from calculations in our DFT code, another code. The quickest 26 of 28 steps that were searched afresh in both codes had the same sort of outcome, though in one a search found only a part of the path. Their r²SCAN+rVV10 barriers and other energies differed by a mean 0.018 eV (under 2%), and by at most 0.05 eV but for two reaction energies (0.13 and 0.28 eV), whose searches probably found different products. The other 2 weren't compared.", "In a random 44 steps with a whole barrier, a harder search from another seed moved that by a mean 0.04 eV (3%), and lowered no highest saddle by over 0.05 eV, but in two it found only a barrier 0.3 or 0.5 eV (5 or 48%) higher. Of eight with a partial or stray path, it lowered one by 1.05 eV (75% of those barriers' mean). Of 11 with no barrier, it gave a saddle in one. ", "Energies are electronic ones, extrapolated to no smearing, with no zero-point, thermal or entropy terms and no spin–orbit coupling. They hold for this slab and coverage, and the slab's size wasn't varied for this case."], "doubts": ["This is one patch of 1.5 nm² of one glass, whose sites differ from each other and from other patches'. It has strained small rings, and hollows about 5 Å deep.", "Some of these results are doubtful; see the notes after them."], "reacting_bonds": {"mechanism_searched": "The reacting Si atom gains F, and the O atom from which it parts gains SF₃.", "site_and_mechanism": "directly", "bonds_to_form": ["Si74–F104", "O77–S101"], "bonds_to_break": ["F104–S101", "Si74–O77"]}, "outcome": "Two saddles were found on the path.", "values": [{"quantity": "barrier", "definition": "The energy of saddle 1 less that of the path's start. It's the path's largest rise from a minimum to a later saddle. Each method takes its own largest such value, among the sound states that it calculated, so in RPBE and ωB97M-V on a cluster it's from the path's start to saddle 2.", "eV": {"r²SCAN+rVV10": 0.91, "CCSD(T) on a cluster": 1.05, "HSE06-D3(BJ)": 1.07, "rev-vdW-DF2": 0.92, "RPBE": 1.38, "ωB97M-V on a cluster": 0.99}, "agreement": "The slab's 3 methods with dispersion span 0.16 eV, or 18% of r²SCAN+rVV10's value.", "zero_point_term_to_add_eV": {"r²SCAN+rVV10": 0.0}}, {"quantity": "saddle's energy from the gas", "definition": "The energy of saddle 1 less that of the reactants apart. It's negative where the saddle lies below the gas's level. Each method takes its own largest such value, among the sound states that it calculated, so in RPBE and ωB97M-V on a cluster it's from the reactants apart to saddle 2.", "eV": {"r²SCAN+rVV10": 0.36, "CCSD(T) on a cluster": 0.54, "HSE06-D3(BJ)": 0.55, "rev-vdW-DF2": 0.44, "RPBE": 1.45, "ωB97M-V on a cluster": 0.47}, "agreement": "The slab's 3 methods with dispersion agree on the sign, and span 0.19 eV, or 53% of r²SCAN+rVV10's value. RPBE, without dispersion, has the same sign as r²SCAN+rVV10.", "zero_point_term_to_add_eV": {"r²SCAN+rVV10": 0.02}}, {"quantity": "reverse barrier", "definition": "The energy of saddle 1 less that of the path's end. It's the largest such rise on the way back from the path's end. Each method takes its own largest such value, among the sound states that it calculated, so in rev-vdW-DF2 and RPBE it's from the path's end to saddle 2.", "eV": {"r²SCAN+rVV10": 0.21, "CCSD(T) on a cluster": 0.26, "HSE06-D3(BJ)": 0.21, "rev-vdW-DF2": 0.18, "RPBE": 0.26, "ωB97M-V on a cluster": 0.17}, "agreement": "The slab's 3 methods with dispersion span 0.03 eV, or 14% of r²SCAN+rVV10's value.", "zero_point_term_to_add_eV": {"r²SCAN+rVV10": 0.0}}, {"quantity": "largest rise", "definition": "Each method's own largest rise from one state to a later one, between the reactants and the products, among the states that it calculated. In r²SCAN+rVV10 it's from the path's start to saddle 1.", "eV": {"r²SCAN+rVV10": 0.91, "CCSD(T) on a cluster": 1.05, "HSE06-D3(BJ)": 1.07, "rev-vdW-DF2": 0.92, "RPBE": 1.45, "ωB97M-V on a cluster": 0.99}, "agreement": "The slab's 3 methods with dispersion span 0.16 eV, or 18% of r²SCAN+rVV10's value.", "zero_point_term_to_add_eV": {"r²SCAN+rVV10": 0.0}}, {"quantity": "adsorption energy", "definition": "The energy of the path's start less that of the reactants apart. It's negative where the gas binds, before it reacts. Only places near the reacting sites were searched.", "eV": {"r²SCAN+rVV10": -0.55, "CCSD(T) on a cluster": -0.51, "HSE06-D3(BJ)": -0.52, "rev-vdW-DF2": -0.49, "RPBE": 0.07, "ωB97M-V on a cluster": -0.52}, "agreement": "The slab's 3 methods with dispersion agree on the sign, and span 0.06 eV, or 11% of r²SCAN+rVV10's value. RPBE, without dispersion, has the opposite sign to r²SCAN+rVV10.", "zero_point_term_to_add_eV": {"r²SCAN+rVV10": 0.02}}, {"quantity": "reaction energy", "definition": "The energy of the path's end less that of the reactants apart. It's negative where the step releases energy. The product is the minimum in which this path ends, and may not be the lowest.", "eV": {"r²SCAN+rVV10": 0.16, "CCSD(T) on a cluster": 0.28, "HSE06-D3(BJ)": 0.34, "rev-vdW-DF2": 0.26, "RPBE": 1.18, "ωB97M-V on a cluster": 0.29}, "agreement": "The slab's 3 methods with dispersion agree on the sign, and span 0.18 eV, or 113% of r²SCAN+rVV10's value. RPBE, without dispersion, has the same sign as r²SCAN+rVV10.", "zero_point_term_to_add_eV": {"r²SCAN+rVV10": 0.02}}, {"quantity": "reaction energy to the lowest product found", "definition": "The same equation's energy, to the lowest product of a separate search over sites and conformers, which a learned potential proposed and DFT relaxed. No path to that product was calculated. This case's series take this value. Its route or site: directly.", "eV": {"r²SCAN+rVV10": -1.71, "HSE06-D3(BJ)": -1.61, "rev-vdW-DF2": -1.59, "RPBE": -0.95}, "agreement": "The slab's 3 methods with dispersion agree on the sign, and span 0.12 eV, or 7% of r²SCAN+rVV10's value. RPBE, without dispersion, has the same sign as r²SCAN+rVV10."}], "rate_constants": {"about": "log₁₀ of rates in s⁻¹ over one saddle at one site, by harmonic transition-state theory. Each takes its method's energies, and r²SCAN+rVV10's quantum vibrations of the atoms that the zero-point terms cover, with those under 50 cm⁻¹ raised to that. The spread is that of the methods with dispersion. It isn't the whole error, since tunnelling, other paths, anharmonic motion and the other atoms' entropy are left out. None is given where a barrier is too low for the theory, or from a molecule that the method binds by under 3kT. They haven't been checked against measurements, and aren't rates of growth or etching.", "tables": [{"of": "From the gas over saddle 1. It's for a free site and an ideal gas at 1 Torr, and holds while adsorbed molecules mostly desorb again. None is given where they would mostly fill the site. In RPBE another of the path's rises is larger, so there the step can be slower than this.", "rates": [{"celsius": 25, "log10_per_second": {"r²SCAN+rVV10": -6.5, "CCSD(T) on a cluster": -9.4, "HSE06-D3(BJ)": -9.8, "rev-vdW-DF2": -7.7, "RPBE": -21.8, "ωB97M-V on a cluster": -8.2}, "spread_in_decades": 3.3}, {"celsius": 250, "log10_per_second": {"r²SCAN+rVV10": -3.5, "CCSD(T) on a cluster": -5.1, "HSE06-D3(BJ)": -5.3, "rev-vdW-DF2": -4.2, "RPBE": -12.2, "ωB97M-V on a cluster": -4.4}, "spread_in_decades": 1.8}, {"celsius": 600, "log10_per_second": {"r²SCAN+rVV10": -1.7, "CCSD(T) on a cluster": -2.7, "HSE06-D3(BJ)": -2.8, "rev-vdW-DF2": -2.1, "RPBE": -6.9, "ωB97M-V on a cluster": -2.2}, "spread_in_decades": 1.1}]}, {"of": "From the path's start over saddle 1. The molecule can desorb instead, so this doesn't rank gases by how readily they react.", "rates": [{"celsius": 25, "log10_per_second": {"r²SCAN+rVV10": -3.7, "CCSD(T) on a cluster": -6.0, "HSE06-D3(BJ)": -6.5, "rev-vdW-DF2": -3.9, "RPBE": null, "ωB97M-V on a cluster": -4.9}, "spread_in_decades": 2.8}, {"celsius": 250, "log10_per_second": {"r²SCAN+rVV10": 2.8, "CCSD(T) on a cluster": 1.5, "HSE06-D3(BJ)": 1.3, "rev-vdW-DF2": 2.7, "RPBE": null, "ωB97M-V on a cluster": 2.1}, "spread_in_decades": 1.5}, {"celsius": 600, "log10_per_second": {"r²SCAN+rVV10": 6.3, "CCSD(T) on a cluster": 5.5, "HSE06-D3(BJ)": 5.4, "rev-vdW-DF2": 6.2, "RPBE": null, "ωB97M-V on a cluster": 5.9}, "spread_in_decades": 0.9}]}, {"of": "Backwards from the path's end over saddle 1. In RPBE another of the path's rises is larger, so there the step can be slower than this.", "rates": [{"celsius": 25, "log10_per_second": {"r²SCAN+rVV10": 8.9, "CCSD(T) on a cluster": 8.1, "HSE06-D3(BJ)": 8.8, "rev-vdW-DF2": 9.5, "RPBE": 11.0, "ωB97M-V on a cluster": 9.6}, "spread_in_decades": 1.5}, {"celsius": 250, "log10_per_second": {"r²SCAN+rVV10": 10.5, "CCSD(T) on a cluster": 10.0, "HSE06-D3(BJ)": 10.4, "rev-vdW-DF2": 10.8, "RPBE": 11.7, "ωB97M-V on a cluster": 10.8}, "spread_in_decades": 0.8}, {"celsius": 600, "log10_per_second": {"r²SCAN+rVV10": 11.3, "CCSD(T) on a cluster": 11.0, "HSE06-D3(BJ)": 11.2, "rev-vdW-DF2": 11.4, "RPBE": 12.0, "ωB97M-V on a cluster": 11.5}, "spread_in_decades": 0.5}]}]}, "notes": ["Where two minima follow each other on the path, the saddle between them wasn't located. They can differ in conformation or in bonding."], "states": {"about": "All of these are r²SCAN+rVV10's, unless a key names another method. An atom's number is its place in the cell, and a bonded neighbour is any atom within about 1.3 times the sum of the covalent radii, which at a saddle can be a mere contact. Energies count from the surface before the step, with any arriving gas far away. An imaginary wavenumber is from DFT's curvature along a direction that the optimiser's model gave, so its size is roughly a lower limit. A slab's gap and edges are those of the whole thin slab at its k-points, surface states and underside included, so they aren't the material's own. Where a molecule has no bound empty level, its LUMO is a state of its box. The dipole is the whole cell's, and is positive where its positive end is on top. Bader's charges are from VASP's smooth valence density, in basins that critic2 found, and in tests lay up to 0.23 e from those of our DFT code (about 6% of Si's, and 10% of H's). ", "in_order": [{"state": "the surface before the step", "is": "a minimum", "lengths_Å": {"Si74–O77": 1.6}, "bonded_neighbours_Å": {"Si74": "F100 1.58, O77 1.60, O78 1.61, O63 1.63", "O77": "Si74 1.60, Si69 1.61"}, "bader_charges_e": {"Si74": 3.26, "O77": -1.62}, "gap_eV": {"r²SCAN+rVV10": 6.22, "HSE06-D3(BJ)": 7.35}, "band_edges_from_the_vacuum_eV": {"r²SCAN+rVV10": {"highest_filled": -8.31, "lowest_empty": -2.09}, "HSE06-D3(BJ)": {"highest_filled": -9.27, "lowest_empty": -1.92}}, "dipole_e_Å": -0.65, "angles_deg": {"Si74–O77–Si69": 133}}, {"state": "the arriving gas", "is": "a molecule of SF₄", "lengths_Å": {"F104–S101": 1.67}, "bonded_neighbours_Å": {"F104": "S101 1.67"}, "bader_charges_e": {"S101": 2.6, "F104": -0.65}, "homo_lumo_gap_eV": {"r²SCAN+rVV10": 5.7, "HSE06-D3(BJ)": 7.05}}, {"state": "the path's start", "is": "a minimum", "energy_eV": -0.55, "lengths_Å": {"Si74–F104": 3.35, "O77–S101": 3.33, "F104–S101": 1.65, "Si74–O77": 1.61}, "bonded_neighbours_Å": {"Si74": "F100 1.58, O77 1.61, O78 1.61, O63 1.63", "O77": "Si74 1.61, Si69 1.62", "F104": "S101 1.65"}, "bader_charges_e": {"Si74": 3.26, "O77": -1.62, "S101": 2.6, "F104": -0.65, "sum over the atoms from the gas": 0.0}, "gap_eV": {"r²SCAN+rVV10": 4.93, "HSE06-D3(BJ)": 6.39}, "dipole_e_Å": -0.77}, {"state": "saddle 1", "is": "a saddle", "energy_eV": 0.36, "lengths_Å": {"Si74–F104": 1.72, "O77–S101": 2.44, "F104–S101": 2.19, "Si74–O77": 1.71}, "angles_deg": {"S101–F104–Si74": 105, "O77–Si74–F104": 84, "F104–S101–O77": 59, "Si74–O77–S101": 95}, "bonded_neighbours_Å": {"O77": "Si69 1.62, Si74 1.71", "S101": "F103 1.53, F102 1.55, F105 1.56", "F104": "Si74 1.72"}, "bader_charges_e": {"Si74": 3.27, "O77": -1.56, "S101": 2.66, "F104": -0.78, "sum over the atoms from the gas": -0.02}, "gap_eV": {"r²SCAN+rVV10": 3.71, "HSE06-D3(BJ)": 5.05}, "dipole_e_Å": -0.32}, {"state": "intermediate 1", "is": "a minimum", "energy_eV": 0.23, "lengths_Å": {"Si74–F104": 1.63, "O77–S101": 2.14, "F104–S101": 2.51, "Si74–O77": 1.82}}, {"state": "intermediate 2", "is": "a minimum", "energy_eV": 0.17, "lengths_Å": {"Si74–F104": 1.6, "O77–S101": 2.12, "F104–S101": 2.86, "Si74–O77": 1.83}}, {"state": "saddle 2", "is": "a saddle", "energy_eV": 0.33, "lengths_Å": {"Si74–F104": 1.58, "O77–S101": 1.86, "F104–S101": 2.88, "Si74–O77": 2.24}, "angles_deg": {"S101–F104–Si74": 83, "O77–Si74–F104": 78, "F104–S101–O77": 58, "Si74–O77–S101": 99}, "bonded_neighbours_Å": {"O77": "Si69 1.64, Si74 2.24, S101 1.86", "S101": "F103 1.55, F105 1.56, F102 1.64, O77 1.86", "F104": "Si74 1.58"}, "bader_charges_e": {"Si74": 3.26, "O77": -1.37, "S101": 2.53, "F104": -0.83, "sum over the atoms from the gas": -0.27}, "gap_eV": {"r²SCAN+rVV10": 4.45, "HSE06-D3(BJ)": 5.89}, "dipole_e_Å": -0.43}, {"state": "the path's end", "is": "a minimum", "energy_eV": 0.16, "lengths_Å": {"Si74–F104": 1.57, "O77–S101": 1.7, "F104–S101": 3.01, "Si74–O77": 2.79}, "bonded_neighbours_Å": {"O77": "Si69 1.64, S101 1.70", "S101": "F103 1.57, F105 1.58, F102 1.69, O77 1.70", "F104": "Si74 1.57"}, "bader_charges_e": {"Si74": 3.26, "O77": -1.38, "S101": 2.51, "F104": -0.84, "sum over the atoms from the gas": -0.29}, "gap_eV": {"r²SCAN+rVV10": 5.23, "HSE06-D3(BJ)": 6.67}, "dipole_e_Å": -0.29}]}, "structures": {"about": "Positions in Å of the reacting groups and the atoms that hold them, with the vacuum along +z. The minima and saddles are r²SCAN+rVV10's. The slab is periodic in its plane, so two bonded atoms may be printed a cell apart."}, "notes_on_the_results": {"doubts": ["The search met a form of the surface 0.25 eV below the one that it began from, and energies count from the lower. A state that doesn't share that form may be too high by about as much."]}, "run_times": ["search for the lowest product with the learned potential PET-MAD and D3(BJ) (105 atoms): 595 s on 16 vCPUs (AMD EPYC).", "search for the step's paths with the learned potential PET-MAD and D3(BJ) (105 atoms): 3,933 s on 16 vCPUs (AMD EPYC).", "starts for a second search with the learned potential PET-MAD and D3(BJ) (105 atoms): 391 s on 8 vCPUs (AMD EPYC).", "searches for saddles and their ends with a learned potential, and not DFT (105 atoms): 55 s on one shared H100.", "single points on a second search's paths with the learned potential PET-MAD and D3(BJ) (105 atoms): 131 s on 4 vCPUs (Intel Xeon).", "first guesses at the step's saddles with the learned potential PET-MAD and D3(BJ) (105 atoms): 455 s on 16 vCPUs (AMD EPYC).", "relaxations with a learned potential, and not DFT (105 atoms): 52 s on one shared H100.", "checks of the proposed structures with the learned potential PET-MAD and D3(BJ) (105 atoms): 30 s on 8 vCPUs (AMD EPYC).", "single points of a molecule or a capped cluster in HSE06-D3(BJ), ωB97M-V, r²SCAN+rVV10, in a triple-zeta basis, in PySCF, 2 runs (5 to 11 atoms): 51 to 77 s each on 8 vCPUs (AMD EPYC).", "CCSD(T) of a molecule or a capped cluster in a triple-zeta basis, with MP2 in a quadruple-zeta one, in PySCF, 2 runs (5 to 11 atoms): 57 to 107 s each on 8 vCPUs (AMD EPYC).", "single points of a molecule or a capped cluster in HSE06-D3(BJ), ωB97M-V, r²SCAN+rVV10, in a triple-zeta basis, in PySCF, 4 runs (16 atoms): 99 to 126 s each on 16 vCPUs (AMD EPYC, Intel Xeon).", "CCSD(T) of a molecule or a capped cluster in a triple-zeta basis, with MP2 in a quadruple-zeta one, in PySCF, 4 runs (16 atoms): 1,657 to 2,257 s each on 16 vCPUs (AMD EPYC, Intel Xeon)."]}